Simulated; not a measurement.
{"formula": "La2CuRhO6", "space_group": "P2_1/m", "property": "relaxed structure and formation energy", "method": {"name": "r²SCAN+U (U = 3 eV on Cu)", "program": "dft", "known_error": "On oxides, oxysalts and halides of mono- and divalent Cu in our tests, each left out of the fit of its elements' energies, it missed measured formation enthalpies by 0.02 eV per atom on average. Its competing phases and elements may have used any of our builds. Put on one zero, their energies agreed within 0.13 meV per atom in nine of ten, but about one magnetic run in fifty ended in another state."}, "notes": ["A learned potential took the relaxation's first steps, and DFT finished it. No distortion of lower symmetry was looked for, except any that an order of spins or orbitals brings, so the crystal may be unstable against one.", "The hull is built from a list of measured and predicted phases of these elements, in the same method. Most of those were relaxed by a learned potential and then loosely by DFT, which in a few left the potential's cell as it was.", "The energies of the metals with a U, and of O₂, F₂ and Cl₂, each have a shift that is fitted to measured formation enthalpies.", "The states at the Fermi level are averaged over about 0.1 eV.", "A label such as La1 counts that element's sites, in the structure's order.", "The formation energy is relative to double hcp La, Cu's fitted energy, fcc Rh and O₂'s fitted energy.", "The calculation leaves out spin–orbit coupling, which is strong on Rh, and can change or remove the moments, and with them the order and any gap.", "r²SCAN+U can choose the wrong magnetic order, or give one to a crystal that really has none."], "caution": "Some of these results are doubtful; see the notes after them.", "values": {"formation_energy_eV_per_atom": -2.402, "energy_above_hull_meV_per_atom": 1, "band_gap_eV": 0.0, "states_at_fermi_level_per_eV_per_atom": 0.19, "unenhanced_sommerfeld_coefficient_mJ_per_K2_per_mol_of_atoms": 0.45, "density_g_per_cm3": 7.24, "volume_Å3_per_atom": 12.39, "magnetic_order": "ferrimagnetic", "kind_of_order_is_decided_in_this_method": false, "net_moment_μB_per_formula_unit": 1.0, "dimensions_of_bonding": 3, "is_polar": false, "nearest_neighbours_Å": {"Cu–O": 1.94, "Rh–O": 1.99, "La–O": 2.37}, "neighbours": {"La1": "9 O at 2.42 to 2.99 Å [1 more O at 3.19 Å]", "La2": "9 O at 2.41 to 3.01 Å", "La3": "8 O at 2.42 to 2.67 Å [2 more O at 3.38 Å]", "La4": "9 O (6 at 2.37 to 2.63 and 3 at 2.98 to 3.06 Å) [2 more O at 3.31 Å]", "Cu1 and Cu2": "6 O (4 at 1.94 to 1.97 and 2 at 2.33 Å) [CuO₆ octahedron, uneven bonds]", "Rh1 and Rh2": "6 O at 1.99 to 2.02 Å [RhO₆ octahedron, angles 85 to 95°]", "O1 and O2": "2 Rh at 2.01 Å (144° apart) and 2 La at 2.46 to 2.63 Å", "O3": "2 Cu at 1.94 Å (159° apart) and 3 La (1 at 2.37, 1 at 2.45 and 1 at 3.01 Å)", "O4": "2 Cu at 1.95 Å (159° apart) and 4 La (2 at 2.42 to 2.52 and 2 at 2.99 to 3.06 Å)", "O5 and O8": "1 Rh at 1.99 to 2.00 Å, 1 Cu at 2.33 Å and 3 La at 2.41 to 2.69 Å", "O6": "2 Rh at 2.01 and 2.02 Å (145° apart) and 3 La (1 at 2.48, 1 at 2.84 and 1 at 2.98 Å)", "O7": "2 Cu at 1.97 Å (154° apart) and 3 La (1 at 2.42, 1 at 2.61 and 1 at 2.67 Å)"}, "shortest_distances_of_other_pairs_Å": {"La–Cu": 3.13, "La–Rh": 3.32, "La–La": 3.78, "Cu–Cu": 3.83, "Rh–Rh": 3.83}, "lowest_mixture_of_other_formulas": [{"formula": "La5Rh2O12", "space_group": "C2/m", "share_of_atoms": 0.633, "formation_energy_eV_per_atom": -2.885, "structure_is_from": "Alexandria"}, {"formula": "CuO", "space_group": "C2/c", "share_of_atoms": 0.2, "formation_energy_eV_per_atom": -0.813, "structure_is_from": "the Materials Project"}, {"formula": "LaRhO3", "space_group": "Pnma", "share_of_atoms": 0.167, "formation_energy_eV_per_atom": -2.478, "structure_is_from": "the Materials Project"}], "energy_above_that_mixture_meV_per_atom": 1}, "structure": {"cell": {"a": 7.686, "b": 7.654, "c": 8.43, "beta": 91.52}, "sites": [["La", "2e", 0.2144, 0.25, 0.2486], ["La", "2e", 0.2278, 0.25, 0.7968], ["La", "2e", 0.7194, 0.25, 0.7854], ["La", "2e", 0.7224, 0.25, 0.2518], ["Cu", "2a", 0, 0, 0], ["Cu", "2b", 0.5, 0, 0], ["Rh", "2c", 0, 0, 0.5], ["Rh", "2d", 0.5, 0, 0.5], ["O", "2e", 0.075, 0.25, 0.5301], ["O", "2e", 0.4684, 0.25, 0.4317], ["O", "2e", 0.5397, 0.25, 0.0205], ["O", "2e", 0.9657, 0.25, 0.9703], ["O", "4f", 0.0429, 0.5413, 0.7305], ["O", "4f", 0.2479, 0.5513, 0.4441], ["O", "4f", 0.2507, 0.0386, 0.0388], ["O", "4f", 0.4507, 0.0447, 0.7287]], "relaxed_in": "r²SCAN+U (U = 3 eV on Cu)", "before_relaxation": {"source": "a guess, made by putting other elements into another crystal's structure, and relaxing or resizing it with learned potentials", "space_group": "P2_1/m", "cell": {"a": 7.659, "b": 7.639, "c": 8.334, "beta": 91.2}, "sites": [["La", "2e", 0.2193, 0.25, 0.2492], ["La", "2e", 0.2288, 0.25, 0.789], ["La", "2e", 0.7195, 0.25, 0.7821], ["La", "2e", 0.7268, 0.25, 0.257], ["Cu", "2a", 0, 0, 0], ["Cu", "2b", 0.5, 0, 0], ["Rh", "2c", 0, 0, 0.5], ["Rh", "2d", 0.5, 0, 0.5], ["O", "2e", 0.0795, 0.25, 0.5272], ["O", "2e", 0.4678, 0.25, 0.4266], ["O", "2e", 0.5258, 0.25, 0.025], ["O", "2e", 0.9728, 0.25, 0.975], ["O", "4f", 0.0419, 0.5379, 0.7385], ["O", "4f", 0.2483, 0.5549, 0.4441], ["O", "4f", 0.2494, 0.0283, 0.0337], ["O", "4f", 0.4558, 0.0458, 0.7366]]}}, "notes_on_the_results": {"notes": ["Through its 8 to 9 O, each La shares faces with 1 to 2 La, 0 to 4 Cu and 0 to 2 Rh, edges with 2 to 4 La, 0 to 4 Cu and 2 Rh, and corners with 6 to 8 La, 0 to 2 Cu and 0 to 2 Rh. Through its 6 O, Cu1 shares faces with 4 La, edges with 4 La, and corners with 4 Cu (Cu–O–Cu 154 to 159°) and 2 Rh. Through its 6 O, Cu2 shares faces with 4 La, edges with 2 La, and corners with 2 La, 4 Cu (Cu–O–Cu 154 to 159°) and 2 Rh. Through its 6 O, each Rh shares faces with 2 La, edges with 4 La, and corners with 2 La, 2 Cu and 4 Rh (Rh–O–Rh 144 to 145°).", "Another structure of this formula, one from the Materials Project in space group P2_1/c, lies 6 meV per atom above the crystal.", "The relaxed crystal is itself among the listed phases, one built by analogy with a form of La₂CuSnO₆.", "The magnetic order is undecided, since the lowest states are too close to rank with confidence.", "In its magnetic order, a distortion shifts atoms by up to 0.04 Å, which is averaged out in the structure that is given. Before that averaging, half of Cu2 has 6 O (2 at 1.95, 2 at 1.97 and 2 at 2.32 Å) and half has 6 O (2 at 1.94, 2 at 1.98 and 2 at 2.35 Å).", "Occupations of the d shells' natural orbitals, out of 1 for each spin, with U = 3 eV on Cu: Cu1, majority 1.00 × 2, 0.99, 0.98, 0.97 and minority 1.00 × 2, 0.99, 0.97, 0.41; Cu2, majority 1.00 × 2, 0.99, 0.98 × 2 and minority 1.00, 0.99 × 2, 0.97, 0.40.", "The electrons with a U may settle in several states, and this is the lowest that a search found in this cell.", "Its Fermi level lies about 0.6 eV below a gap of about 0.5 eV, with 4 holes between them for every 40 atoms.", "The crystal comes out as a metal with its U, which suits insulators: a U favours moments, and an order of charges or orbitals that would open a gap can be missed."]}, "run_times": {"relaxation_and_ground_state": ["The learned potential PET-MAD, first guess at the structure, which DFT may not use (40 atoms): 19 s on 4 vCPUs (AMD EPYC).", "r²SCAN+U single point, 66 runs: from 9 s (40 atoms, 36 k-points, light settings) to 4.0 min (80 atoms, 100 k-points, spin-polarised) on 16 vCPUs (Intel Xeon), summing to 61 min.", "r²SCAN+U search for the lowest filling of the orbitals, 3 runs (40 atoms, 8 k-points, spin-polarised, light settings): 44 s to 7.8 min each on 16 vCPUs (Intel Xeon), summing to 14 min.", "r²SCAN+U relaxation, 7 runs (spin-polarised): from 96 s (40 atoms, 90 k-points, 8 steps) to 12 min (40 atoms, 90 k-points, 10 steps) on 16 vCPUs, summing to 37 min.", "r²SCAN+U single point, 7 runs (spin-polarised, light settings): from 1.7 min (40 atoms, 36 k-points) to 17 min (80 atoms, 18 k-points) on 16 vCPUs (Intel Xeon), summing to 54 min.", "r²SCAN+U single point with band energies, 2 runs (40 atoms, 200 k-points, spin-polarised): 2.8 min (bands at 14 k-points) and 5.0 min (bands at 220 k-points) on 16 vCPUs (Intel Xeon).", "Together these used 46 vCPU-hours."]}}